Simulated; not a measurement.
{"formula": "Ba2Bi2O2Te3", "space_group": "C2/m", "property": "infrared spectrum", "method": {"name": "r²SCAN+rVV10, from the harmonic vibrations at Γ and the Born charges, with the response to a field in r²SCAN", "program": "dft", "known_error": "In our tests of r²SCAN on 200 measured infrared and Raman lines of 41 crystals, half of the frequencies were within 1.6% and nine in ten within 7%, soft ones worst, but no intensity was compared with a measurement."}, "notes": ["By symmetry, the optical modes are 8Ag + 4Bg, seen in Raman spectra alone; and 4Au + 8Bu, seen in infrared spectra alone.", "Only a few kinds of bond are examined in naming a mode's motion, so it may also stretch others.", "The lines are at their harmonic, transverse frequencies. Stability away from Γ wasn't calculated. Intensities are areas, averaged over directions and for a mole of the formula as it's written. A relative one has the largest as 100, and is null where symmetry forbids the line. Brackets give the direction of the field that is absorbed. Only the main shares of the kinetic energy are given.", "The values leave out spin–orbit coupling.", "The remaining notes are on the crystal's structure and ground state.", "Without spin–orbit coupling, the gap in r²SCAN+rVV10 of a compound of Pb, Bi or Po can be far wider than the real one, as it is in PbTe and Bi₂Te₃.", "With spin–orbit coupling a gap in r²SCAN+rVV10 is usually too narrow, so it needn't be nearer the real one than the gap without."], "structure": {"cell": {"a": 14.518, "b": 4.378, "c": 9.961, "beta": 121.57}, "sites": [["Ba", "4i", 0.1124, 0, 0.4072], ["Bi", "4i", 0.3136, 0, 0.8603], ["O", "4i", 0.3126, 0, 0.648], ["Te", "2a", 0, 0, 0], ["Te", "4i", 0.3637, 0, 0.2655]], "relaxed_in": "r²SCAN+rVV10", "starting_structure": "a calculated one, made by putting other elements into a structure from the Materials Project or the Crystallography Open Database and relaxing it with the learned potential PET-OMat"}, "values": {"infrared_active_lines": 12, "strongest_line_cm-1": 468, "its_intensity_km_per_mol": 1917, "total_intensity_km_per_mol": 5528, "highest_polar_longitudinal_frequency_cm-1": 532, "lines": [{"frequency_cm-1": 52, "symmetry": "Bu (⊥ b)", "relative_intensity": 7, "raman_active": false, "kinetic_energy": "Te 66%, Ba 31%"}, {"frequency_cm-1": 53, "symmetry": "Bg", "relative_intensity": null, "raman_active": true, "kinetic_energy": "Bi 67%, Te 22%", "motion": "shifts BiO groups"}, {"frequency_cm-1": 58, "symmetry": "Ag", "relative_intensity": null, "raman_active": true, "kinetic_energy": "Te 67%, Bi 19%"}, {"frequency_cm-1": 63, "symmetry": "Au (∥ b)", "relative_intensity": 12, "raman_active": false, "kinetic_energy": "Bi 51%, Ba 44%", "motion": "stretches Bi–Te"}, {"frequency_cm-1": 65, "symmetry": "Au (∥ b)", "relative_intensity": 47, "raman_active": false, "kinetic_energy": "Te 63%, Ba 26%", "motion": "stretches Bi–Te"}, {"frequency_cm-1": 65, "symmetry": "Ag", "relative_intensity": null, "raman_active": true, "kinetic_energy": "Te 48%, Bi 41%", "motion": "stretches Bi–Te"}, {"frequency_cm-1": 74, "symmetry": "Bu (⊥ b)", "relative_intensity": 5, "raman_active": false, "kinetic_energy": "Te 55%, Ba 36%", "motion": "stretches Bi–Te"}, {"frequency_cm-1": 75, "symmetry": "Ag", "relative_intensity": null, "raman_active": true, "kinetic_energy": "Bi 70%, Te 16%", "motion": "shifts BiO groups"}, {"frequency_cm-1": 81, "symmetry": "Bg", "relative_intensity": null, "raman_active": true, "kinetic_energy": "Ba 83%"}, {"frequency_cm-1": 86, "symmetry": "Bu (⊥ b)", "relative_intensity": 0, "raman_active": false, "kinetic_energy": "Te 44%, Bi 39%, Ba 16%"}, {"frequency_cm-1": 94, "symmetry": "Bg", "relative_intensity": null, "raman_active": true, "kinetic_energy": "Te 65%, Bi 30%", "motion": "stretches Bi–Te"}, {"frequency_cm-1": 99, "symmetry": "Ag", "relative_intensity": null, "raman_active": true, "kinetic_energy": "Ba 68%, Te 28%"}, {"frequency_cm-1": 105, "symmetry": "Bu (⊥ b)", "relative_intensity": 23, "raman_active": false, "kinetic_energy": "Te 63%, Bi 30%", "motion": "stretches Bi–Te"}, {"frequency_cm-1": 106, "symmetry": "Au (∥ b)", "relative_intensity": 0, "raman_active": false, "kinetic_energy": "Te 99%", "motion": "stretches Bi–Te"}, {"frequency_cm-1": 121, "symmetry": "Bu (⊥ b)", "relative_intensity": 5, "raman_active": false, "kinetic_energy": "Te 93%", "motion": "stretches Bi–Te"}, {"frequency_cm-1": 125, "symmetry": "Ag", "relative_intensity": null, "raman_active": true, "kinetic_energy": "Ba 77%, Bi 18%"}, {"frequency_cm-1": 133, "symmetry": "Ag", "relative_intensity": null, "raman_active": true, "kinetic_energy": "Bi 42%, Te 37%, Ba 21%", "motion": "stretches Bi–Te"}, {"frequency_cm-1": 133, "symmetry": "Bu (⊥ b)", "relative_intensity": 3, "raman_active": false, "kinetic_energy": "Ba 57%, Bi 34%"}, {"frequency_cm-1": 259, "symmetry": "Au (∥ b)", "relative_intensity": 45, "raman_active": false, "kinetic_energy": "O 95%", "motion": "turns BiO groups"}, {"frequency_cm-1": 271, "symmetry": "Ag", "relative_intensity": null, "raman_active": true, "kinetic_energy": "O 98%", "motion": "turns BiO groups"}, {"frequency_cm-1": 275, "symmetry": "Bg", "relative_intensity": null, "raman_active": true, "kinetic_energy": "O 98%", "motion": "turns BiO groups"}, {"frequency_cm-1": 291, "symmetry": "Bu (⊥ b)", "relative_intensity": 40, "raman_active": false, "kinetic_energy": "O 94%", "motion": "turns BiO groups"}, {"frequency_cm-1": 468, "symmetry": "Bu (⊥ b)", "relative_intensity": 100, "raman_active": false, "kinetic_energy": "O 95%", "motion": "stretches Bi–O"}, {"frequency_cm-1": 509, "symmetry": "Ag", "relative_intensity": null, "raman_active": true, "kinetic_energy": "O 95%", "motion": "stretches Bi–O"}]}, "ground_state": {"method": "r²SCAN+rVV10", "program": "dft", "energy_above_hull_meV_per_atom": 0, "magnetic_order": "none"}, "notes_on_the_results": {"notes": ["The Born charges, as means over directions and each element's atoms, are 3.13 for Ba, 5.03 for Bi, −2.91 for O and −3.50 for Te. A line's dipole needn't follow from the mean Born charges, since their principal values run from 2.51 to 3.96 for Ba, from 3.13 to 7.29 for Bi, from −3.92 to −2.28 for O and from −5.35 to −1.28 for Te."]}, "run_times": {"this_property": ["r²SCAN+rVV10 finite-difference Γ-point phonons with their ground state (9 atoms, 60 k-points): 74 s on 16 vCPUs (AMD EPYC).", "r²SCAN DFPT permittivity and Born charges with their ground state (9 atoms, 60 k-points, 270-point k-mesh for the density and further k-points of its own for the field's response): 73 s on 16 vCPUs (AMD EPYC).", "Together these used 39 vCPU-minutes."]}}